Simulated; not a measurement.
{"formula": "Fe4Zn", "space_group": "I4/m", "property": "optical response and colour of a metal", "method": {"name": "r²SCAN", "program": "dft", "known_error": "In our tests on 21 metals, its reflectance near 633 nm missed the measured one by 4 percentage points in the median, but by 19 to 28 in copper, TiN and AuAl₂, and in an earlier test by 38 in VN."}, "notes": ["The spectrum is that of independent particles, without local fields or spin–orbit coupling. The free electrons' damping isn't calculated, but taken as 0.1 eV. The transitions between bands are smeared by 0.1 eV, and their lifetimes, which would smooth peaks and dips, are left out.", "A reflectance is a flat surface's at normal incidence, and the colour is that of its mirror reflection in daylight. They and ε are means over polarisations. The film is free-standing and has that mean ε, and the sunlight is AM1.5G. The sphere is far smaller than the wavelength, and a value for a range is a mean over photon energy. The dip is the lowest clear local minimum from 390 to 750 nm, and its place is only rough.", "These are the figures of the magnetic order that is given, and can change much with that order. The plasma energy and colour can be far off if the moments are false.", "The lowest plasmon is taken as the first energy at which ε₁ rises through zero with an ε₂ under 2, or under 5 if that zero is sharp. The strongest peak of energy loss can lie far higher. Over 8 eV ε₁ often grazes zero, so the plasmon can be many eV wide, and another zero could have counted. Its energy hasn't been tested against measurement.", "The remaining notes are on the crystal's structure and ground state.", "r²SCAN puts the magnetic metals Cr, Fe and Co too low in energy beside many of their compounds, so one that has been made can seem unstable, most of all where that element is among its competing phases.", "r²SCAN can give a metal moments that are too large, or that the real one lacks, and can choose the wrong order."], "caution": "The crystal's structure or ground state is in some doubt; see the notes after the results.", "structure": {"cell": {"a": 6.367, "c": 2.995}, "sites": [["Fe", "8h", 0.1944, 0.399, 0], ["Zn", "2a", 0, 0, 0]], "relaxed_in": "r²SCAN", "starting_structure": "a calculated one from the Alexandria database"}, "values": {"unscreened_plasma_energy_of_free_electrons_eV": 6.43, "polarisation_of_plasmon_and_onset": "none, as they are those of the mean ε", "lowest_plasmon_eV": 15.52, "interband_onset_eV": null, "reflectance_percent": {"450 nm": 51, "550 nm": 53, "633 nm": 56, "650 nm": 57}, "permittivity_at_633_nm": {"ε1": -4.6, "ε2": 16}, "dip_in_reflectance": {"wavelength_nm": 480, "reflectance_percent": 49}, "interband_ε2": {"0.5 eV": 33, "0.75 eV": 24, "1 eV": 23, "1.25 eV": 20, "1.5 eV": 18, "2 eV": 15, "3 eV": 13, "5 eV": 5.3}, "plasmonic_quality_−ε1/ε2_at_633_nm": 0.29, "colour_CIELAB": {"L*": 78, "a*": 2, "b*": 3, "C*": 3}, "sunlight_absorbed_by_an_opaque_piece_percent": 36, "daylight_through_a_10_nm_film_percent": 29, "width_of_hyperbolic_range_eV": 0.0, "absorption_of_a_small_sphere_in_water_um2_per_um3": {"400 to 700 nm": 18, "700 to 1350 nm": 5.7}, "mean_interband_ε2_from_800_to_2500_nm": 22}, "ground_state": {"method": "r²SCAN", "program": "dft", "energy_above_hull_meV_per_atom": 31, "magnetic_order": "ferromagnetic"}, "notes_on_the_results": {"notes": ["The mean ε₁ first rises through zero at 5.95 eV, but with an ε₂ of 4.0 that is too damped to count as a plasmon. With such a loss a zero counts only if its width is under a fifth of its energy, and this one's width is 2.59 eV. The lowest zero that is sharp, or has little loss, is the plasmon at 15.52 eV.", "Up to 8 eV, the mean ε₂ of the transitions between bands has a local peak of 6.4 at 6.8 eV. It is already over 1 at 0.3 eV, the lowest energy that is looked at, so no onset is given. A clear window, in which it stays under 1 just above the plasmon, is looked for only where the plasmon lies under 5 eV.", "At 633 nm, depending on the polarisation, it reflects 58% across c and 53% along c, a contrast of 4 points by the unrounded values.", "The absorption of a small sphere of it in water has no strong, clear peak between 0.5 and 5 eV, but rises to 94 μm² per μm³ by 5 eV. The sphere's plasmon needs ε₁ near −3.5 and a small ε₂.", "From 5.79 eV to 6.11 eV, ε₁ is negative for one polarisation and positive for another, and that is the widest of several such stretches. But to count as hyperbolic it has to be larger in size than ε₂ in both, and no such range is 0.05 eV wide. Within that stretch it comes nearest at 5.89 eV, where ε is −0.59 + 4.0i across c and 0.60 + 4.0i along c.", "The remaining notes are on the crystal's structure and ground state.", "The crystal's relaxation moved far from the starting structure."]}, "run_times": {"this_property": ["r²SCAN single point with independent-particle optics (5 atoms, 1,536 k-points, 86 bands, k·p interpolation between the k-points, spin-polarised): 6.0 min on 4 vCPUs (Intel Xeon)."]}}